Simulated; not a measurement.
{"material": "amorphous Co₄₉B₂₆Fe₂₅", "nominal_atomic_percent": {"B": 26.0, "Co": 49.0, "Fe": 25.0}, "how_its_cells_were_made": "The learned potential PET-OMat-S 1.0 cooled 4 melts of about 100 atoms (starting temperature 2500 to 2800 K) at 68 to 77 K/ps, with its pressure corrected to DFT's, to 45% of their starting temperature, and then to 300 K in a few ps. VASP, in r²SCAN at one k-point, with collinear spin from a ferromagnetic start, then relaxed each glass's atoms and volume at 0 K. So fast a quench leaves more disorder than a real glass has, and the composition may really crystallise or unmix.", "cell": "Number 4 of 4. One cell's values scatter about the glass's.", "atoms_in_the_cell": {"B": 26, "Co": 50, "Fe": 25}, "structure": {"method": "A learned potential's quench, relaxed in r²SCAN by VASP.", "cubic_cell_side_angstrom": 9.931, "positions_angstrom": {"B": [[1.45, 5.61, 1.8], [7.82, 7.31, 6.0], [4.44, 0.41, 4.14], [1.66, 7.78, 8.17], [2.01, 5.8, 5.67], [6.24, 2.49, 5.27], [9.11, 3.42, 4.31], [8.57, 1.64, 0.82], [2.16, 2.61, 5.35], [2.75, 8.34, 1.17], [3.09, 1.88, 0.81], [4.6, 3.31, 3.31], [6.89, 8.51, 4.95], [0.28, 6.21, 5.7], [7.04, 2.54, 1.57], [7.47, 9.81, 8.14], [6.83, 5.93, 8.59], [9.4, 8.14, 1.0], [5.27, 3.26, 9.2], [1.5, 9.84, 3.43], [9.44, 4.51, 8.82], [5.99, 0.67, 7.72], [4.73, 7.26, 3.27], [8.18, 5.48, 9.64], [6.25, 7.07, 2.35], [2.95, 5.26, 8.56]], "Co": [[0.99, 8.93, 9.79], [4.21, 2.28, 5.08], [9.92, 7.87, 6.83], [0.94, 2.04, 3.78], [8.72, 5.65, 7.19], [8.24, 1.82, 5.04], [9.33, 2.23, 8.88], [1.14, 6.05, 3.8], [0.22, 4.13, 2.67], [6.01, 0.5, 5.51], [3.29, 1.73, 2.92], [1.03, 7.98, 2.31], [1.82, 9.47, 7.11], [8.1, 7.96, 2.51], [3.37, 8.9, 9.18], [5.23, 4.47, 5.18], [8.58, 3.73, 0.73], [5.39, 2.56, 7.18], [7.93, 9.92, 3.79], [6.46, 6.61, 4.34], [2.87, 1.96, 7.13], [7.43, 5.46, 2.19], [7.78, 7.75, 8.13], [5.01, 2.82, 1.27], [5.84, 8.92, 3.28], [2.57, 0.52, 5.05], [4.69, 7.68, 1.18], [1.25, 5.8, 7.58], [6.96, 0.43, 1.63], [3.04, 6.48, 2.41], [6.28, 4.8, 0.28], [0.69, 4.14, 5.49], [8.12, 9.41, 6.2], [3.72, 6.26, 4.76], [4.4, 1.31, 9.14], [4.01, 5.25, 0.43], [2.26, 6.78, 9.87], [3.2, 3.32, 9.27], [0.16, 9.88, 4.95], [2.03, 0.27, 1.48], [2.8, 4.14, 4.1], [5.87, 9.23, 9.34], [3.36, 7.07, 7.18], [1.13, 4.67, 0.08], [4.95, 4.8, 8.0], [5.87, 1.61, 3.32], [7.72, 1.7, 7.2], [8.63, 2.15, 2.75], [6.32, 6.06, 6.65], [9.16, 7.78, 4.54]], "Fe": [[4.55, 0.19, 1.37], [2.73, 3.82, 1.82], [9.73, 6.96, 9.16], [5.93, 8.41, 6.98], [5.03, 7.03, 8.86], [4.44, 8.41, 5.22], [9.65, 0.09, 2.14], [5.03, 5.21, 2.62], [7.57, 3.97, 5.92], [1.76, 8.05, 4.99], [6.78, 1.78, 9.51], [3.17, 4.28, 6.57], [9.6, 0.0, 7.97], [4.1, 0.03, 7.14], [6.94, 3.69, 3.54], [8.42, 9.62, 0.03], [9.47, 6.12, 1.47], [7.41, 3.85, 8.31], [8.73, 5.51, 4.29], [0.83, 2.34, 1.06], [1.15, 3.46, 7.93], [1.84, 1.12, 9.02], [3.28, 8.84, 3.16], [7.15, 7.31, 0.44], [0.4, 1.77, 6.4]]}}, "density": {"method": "The volume that VASP's r²SCAN gave after the learned potential's quench.", "known_error": "Against 31 measured amorphous metals it was 3% high on average, and its root-mean-square error in a change was 9%.", "g_per_cm3": 7.84}}